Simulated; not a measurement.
{"material": "amorphous Hf₀.₅Zr₀.₅O₁.₇₁N₀.₁₉ on 4H-SiC", "family": "amorphous insulators on GaN and silicon carbide", "design": {"channel": "4H-SiC", "host": "Zr", "guest": "Hf", "share": 0.5, "nitrogen": 0.1}, "what": "one periodic stack of amorphous Hf₀.₅Zr₀.₅O₁.₇₁N₀.₁₉ and 4H-SiC(0001), with two interfaces", "formula": "Hf16Zr16C120H24N8O64Si120", "method": "Quenched from the melt with the learned potential PET-MAD, and partly relaxed in r²SCAN with the channel's inner planes held. The barriers use this stack's line-up, HSE06 edges for the channel, and dielectric-dependent PBE0 edges for the vibrating glass. The channel is two mirrored halves, whose backs are capped with hydrogen and face each other across a gap.", "check_against_measurements": {"summary": "Barriers for holes were compared with 18 photoemission values from three groups, mostly of simple oxides on GaN. A change of insulator within one group's values was 0.63 eV off, against 1.03 eV for predicting no change, but among the metal oxides alone it was hardly better than predicting no change. Barriers for electrons failed the same check (1.6 eV off, no better than no change), and oxynitrides, the interface's own dipole and the other properties are unchecked.", "properties": {"barrier for holes": {"bar": "missed, with an error in a change of 0.63 eV, where 0.5 was allowed and predicting no change gives 1.03", "least_change_taken_as_resolved": "0.65 eV"}}, "failed": {"barrier for electrons": "an error in a change of 1.63 eV, against a bar of 0.50 and 1.60 for predicting no change"}}, "known_limit": "Against 12 measured cases on GaN and SiC, ten of this method's conduction edges were within about 0.8 eV, as often high as low. MgO's was about 3 eV too low, and that of an oxide of Al and Ti 1.5 eV too high. So a change in the barrier for electrons between insulators was no better than predicting none.", "caveats": ["By our own rule, a cell is partly crystallised if its cations' strongest Bragg peak is over half a perfect crystal's. Glassy ones have 0.15 to 0.4 of it, and some lie between.", "The hybrid's gaps of these glasses can miss those of real films by about 2 eV either way. Silica's is 9.9 eV against a measured 8.9 (Afanas'ev and Stesmans, 2000), and MgO's barriers on GaN are 2.3 eV for holes and 0.1 for electrons, against a measured 1.2 and 2.8 (Supardan and colleagues, 2019)."], "against_photoemission": "This very pair wasn't compared. In the check's Al₂Hf₂O₇ on 4H-SiC, the insulator's conduction edge over the channel's valence edge is 0.24 eV below one group's measured value, and the barrier for holes is 1.01 eV above one group's measured value. In the check's HfO₂ on 4H-SiC, the insulator's conduction edge over the channel's valence edge is 0.23 eV above one group's measured value, and the barrier for holes is 0.57 eV above one group's measured value. Nitrogen moves the valence edge, and this design may miss by another amount.", "quench_ps": 13.8, "partly_crystallised": false, "strongest_bragg_peak_of_the_cations": 0.409, "barriers_ev": {"electrons": -0.081, "holes": 1.822}, "r2scan_gap_at_one_k_point_ev": 2.611, "largest_force_left_ev_angstrom": 0.025, "structure_from_learned_potential": {"lattice_angstrom": [[9.228, 5.328, 0.0], [-9.228, 5.328, 0.0], [0.0, 0.0, 43.857]], "sites_fractional": [["Si", 0.0054, 0.5058, 0.6271], ["Si", 0.166, 0.8349, 0.6261], ["Si", 0.9999, 0.0027, 0.6248], ["Si", 0.1713, 0.3387, 0.6237], ["Si", 0.3367, 0.6715, 0.6233], ["Si", 0.3288, 0.1672, 0.624], ["Si", 0.5033, 0.5039, 0.6236], ["Si", 0.6667, 0.8366, 0.626], ["Si", 0.5034, 0.0008, 0.6276], ["Si", 0.6674, 0.3318, 0.6261], ["Si", 0.8361, 0.669, 0.6253], ["Si", 0.8336, 0.1664, 0.6251], ["C", 0.1676, 0.6699, 0.6107], ["C", 0.335, 0.0015, 0.6126], ["C", 0.1655, 0.1689, 0.6097], ["C", 0.337, 0.5035, 0.6098], ["C", 0.5025, 0.8375, 0.6104], ["C", 0.5003, 0.3336, 0.6111], ["C", 0.6697, 0.6701, 0.6109], ["C", 0.8338, 0.0011, 0.6107], ["C", 0.667, 0.1669, 0.6111], ["C", 0.8349, 0.5008, 0.612], ["C", 0.0008, 0.8358, 0.611], ["C", 0.0016, 0.3365, 0.6116], ["Si", 0.1662, 0.6671, 0.5677], ["Si", 0.3339, 0.9999, 0.5683], ["Si", 0.1661, 0.1668, 0.5671], ["Si", 0.334, 0.5006, 0.567], ["Si", 0.5008, 0.8347, 0.5676], ["Si", 0.5003, 0.3332, 0.5676], ["Si", 0.6674, 0.6675, 0.5676], ["Si", 0.8332, 0.0001, 0.5677], ["Si", 0.6665, 0.1664, 0.5679], ["Si", 0.8337, 0.4999, 0.5682], ["Si", 1.0, 0.8336, 0.5677], ["Si", 0.9999, 0.334, 0.568], ["C", 0.1667, 0.5, 0.5532], ["C", 0.3333, 0.8333, 0.5532], ["C", 0.1667, 1.0, 0.5532], ["C", 0.3333, 0.3333, 0.5532], ["C", 0.5, 0.6667, 0.5532], ["C", 0.5, 0.1667, 0.5532], ["C", 0.6667, 0.5, 0.5532], ["C", 0.8333, 0.8333, 0.5532], ["C", 0.6667, 1.0, 0.5532], ["C", 0.8333, 0.3333, 0.5532], ["C", 0.0, 0.6667, 0.5532], ["C", 0.0, 0.1667, 0.5532], ["Si", 0.1667, 0.5, 0.51], ["Si", 0.3333, 0.8333, 0.51], ["Si", 0.1667, 1.0, 0.51], ["Si", 0.3333, 0.3333, 0.51], ["Si", 0.5, 0.6667, 0.51], ["Si", 0.5, 0.1667, 0.51], ["Si", 0.6667, 0.5, 0.51], ["Si", 0.8333, 0.8333, 0.51], ["Si", 0.6667, 1.0, 0.51], ["Si", 0.8333, 0.3333, 0.51], ["Si", 0.0, 0.6667, 0.51], ["Si", 0.0, 0.1667, 0.51], ["C", 0.1667, 0.6667, 0.4957], ["C", 0.3333, 0.0, 0.4957], ["C", 0.1667, 0.1667, 0.4957], ["C", 0.3333, 0.5, 0.4957], ["C", 0.5, 0.8333, 0.4957], ["C", 0.5, 0.3333, 0.4957], ["C", 0.6667, 0.6667, 0.4957], ["C", 0.8333, 0.0, 0.4957], ["C", 0.6667, 0.1667, 0.4957], ["C", 0.8333, 0.5, 0.4957], ["C", 0.0, 0.8333, 0.4957], ["C", 0.0, 0.3333, 0.4957], ["Si", 0.1667, 0.6667, 0.4526], ["Si", 0.3333, 0.0, 0.4526], ["Si", 0.1667, 0.1667, 0.4526], ["Si", 0.3333, 0.5, 0.4526], ["Si", 0.5, 0.8333, 0.4526], ["Si", 0.5, 0.3333, 0.4526], ["Si", 0.6667, 0.6667, 0.4526], ["Si", 0.8333, 0.0, 0.4526], ["Si", 0.6667, 0.1667, 0.4526], ["Si", 0.8333, 0.5, 0.4526], ["Si", 0.0, 0.8333, 0.4526], ["Si", 0.0, 0.3333, 0.4526], ["C", 1.0, 0.5, 0.4384], ["C", 0.1667, 0.8333, 0.4384], ["C", 0.0, 0.0, 0.4384], ["C", 0.1667, 0.3333, 0.4384], ["C", 0.3333, 0.6667, 0.4384], ["C", 0.3333, 0.1667, 0.4384], ["C", 0.5, 0.5, 0.4384], ["C", 0.6667, 0.8333, 0.4384], ["C", 0.5, 1.0, 0.4384], ["C", 0.6667, 0.3333, 0.4384], ["C", 0.8333, 0.6667, 0.4384], ["C", 0.8333, 0.1667, 0.4384], ["Si", 1.0, 0.5, 0.3952], ["Si", 0.1667, 0.8333, 0.3952], ["Si", 0.0, 0.0, 0.3952], ["Si", 0.1667, 0.3333, 0.3952], ["Si", 0.3333, 0.6667, 0.3952], ["Si", 0.3333, 0.1667, 0.3952], ["Si", 0.5, 0.5, 0.3952], ["Si", 0.6667, 0.8333, 0.3952], ["Si", 0.5, 1.0, 0.3952], ["Si", 0.6667, 0.3333, 0.3952], ["Si", 0.8333, 0.6667, 0.3952], ["Si", 0.8333, 0.1667, 0.3952], ["C", 0.1667, 0.6667, 0.3808], ["C", 0.3333, 0.0, 0.3808], ["C", 0.1667, 0.1667, 0.3808], ["C", 0.3333, 0.5, 0.3808], ["C", 0.5, 0.8333, 0.3808], ["C", 0.5, 0.3333, 0.3808], ["C", 0.6667, 0.6667, 0.3808], ["C", 0.8333, 0.0, 0.3808], ["C", 0.6667, 0.1667, 0.3808], ["C", 0.8333, 0.5, 0.3808], ["C", 0.0, 0.8333, 0.3808], ["C", 0.0, 0.3333, 0.3808], ["H", 0.1667, 0.6667, 0.3564], ["H", 0.3333, 0.0, 0.3564], ["H", 0.1667, 0.1667, 0.3564], ["H", 0.3333, 0.5, 0.3564], ["H", 0.5, 0.8333, 0.3564], ["H", 0.5, 0.3333, 0.3564], ["H", 0.6667, 0.6667, 0.3564], ["H", 0.8333, 0.0, 0.3564], ["H", 0.6667, 0.1667, 0.3564], ["H", 0.8333, 0.5, 0.3564], ["H", 0.0, 0.8333, 0.3564], ["H", 0.0, 0.3333, 0.3564], ["Si", 0.9983, 0.4975, 0.9983], ["Si", 0.1608, 0.834, 0.0001], ["Si", 0.9924, 0.9977, 0.9987], ["Si", 0.162, 0.3289, 0.0014], ["Si", 0.3283, 0.6634, 0.9988], ["Si", 0.3327, 0.1721, 0.001], ["Si", 0.4972, 0.5026, 0.0008], ["Si", 0.6634, 0.8366, 0.999], ["Si", 0.4951, 0.9979, 0.0004], ["Si", 0.6599, 0.3359, 0.9972], ["Si", 0.8303, 0.666, 0.9994], ["Si", 0.8303, 0.1683, 0.0004], ["C", 0.1633, 0.6673, 0.0132], ["C", 0.3298, 0.0008, 0.0139], ["C", 0.1613, 0.1619, 0.0142], ["C", 0.3292, 0.4991, 0.0147], ["C", 0.4957, 0.8316, 0.0139], ["C", 0.4983, 0.3362, 0.015], ["C", 0.6656, 0.6704, 0.0136], ["C", 0.8296, 0.0003, 0.0142], ["C", 0.6614, 0.1681, 0.0128], ["C", 0.8305, 0.4983, 0.0125], ["C", 0.9958, 0.8336, 0.0141], ["C", 0.9968, 0.3331, 0.0149], ["Si", 0.1659, 0.6666, 0.0568], ["Si", 0.3327, 1.0, 0.0573], ["Si", 0.1654, 0.1654, 0.0574], ["Si", 0.3327, 0.5001, 0.0575], ["Si", 0.4993, 0.8328, 0.0571], ["Si", 0.5001, 0.334, 0.0575], ["Si", 0.6667, 0.6677, 0.057], ["Si", 0.8328, 0.9998, 0.0572], ["Si", 0.6657, 0.1674, 0.0567], ["Si", 0.8327, 0.4993, 0.0564], ["Si", 0.9992, 0.8334, 0.0572], ["Si", 0.9993, 0.3336, 0.0575], ["C", 0.1667, 0.5, 0.0716], ["C", 0.3333, 0.8333, 0.0716], ["C", 0.1667, 1.0, 0.0716], ["C", 0.3333, 0.3333, 0.0716], ["C", 0.5, 0.6667, 0.0716], ["C", 0.5, 0.1667, 0.0716], ["C", 0.6667, 0.5, 0.0716], ["C", 0.8333, 0.8333, 0.0716], ["C", 0.6667, 1.0, 0.0716], ["C", 0.8333, 0.3333, 0.0716], ["C", 0.0, 0.6667, 0.0716], ["C", 0.0, 0.1667, 0.0716], ["Si", 0.1667, 0.5, 0.1148], ["Si", 0.3333, 0.8333, 0.1148], ["Si", 0.1667, 1.0, 0.1148], ["Si", 0.3333, 0.3333, 0.1148], ["Si", 0.5, 0.6667, 0.1148], ["Si", 0.5, 0.1667, 0.1148], ["Si", 0.6667, 0.5, 0.1148], ["Si", 0.8333, 0.8333, 0.1148], ["Si", 0.6667, 1.0, 0.1148], ["Si", 0.8333, 0.3333, 0.1148], ["Si", 0.0, 0.6667, 0.1148], ["Si", 0.0, 0.1667, 0.1148], ["C", 0.1667, 0.6667, 0.1292], ["C", 0.3333, 0.0, 0.1292], ["C", 0.1667, 0.1667, 0.1292], ["C", 0.3333, 0.5, 0.1292], ["C", 0.5, 0.8333, 0.1292], ["C", 0.5, 0.3333, 0.1292], ["C", 0.6667, 0.6667, 0.1292], ["C", 0.8333, 0.0, 0.1292], ["C", 0.6667, 0.1667, 0.1292], ["C", 0.8333, 0.5, 0.1292], ["C", 0.0, 0.8333, 0.1292], ["C", 0.0, 0.3333, 0.1292], ["Si", 0.1667, 0.6667, 0.1722], ["Si", 0.3333, 0.0, 0.1722], ["Si", 0.1667, 0.1667, 0.1722], ["Si", 0.3333, 0.5, 0.1722], ["Si", 0.5, 0.8333, 0.1722], ["Si", 0.5, 0.3333, 0.1722], ["Si", 0.6667, 0.6667, 0.1722], ["Si", 0.8333, 0.0, 0.1722], ["Si", 0.6667, 0.1667, 0.1722], ["Si", 0.8333, 0.5, 0.1722], ["Si", 0.0, 0.8333, 0.1722], ["Si", 0.0, 0.3333, 0.1722], ["C", 1.0, 0.5, 0.1865], ["C", 0.1667, 0.8333, 0.1865], ["C", 0.0, 0.0, 0.1865], ["C", 0.1667, 0.3333, 0.1865], ["C", 0.3333, 0.6667, 0.1865], ["C", 0.3333, 0.1667, 0.1865], ["C", 0.5, 0.5, 0.1865], ["C", 0.6667, 0.8333, 0.1865], ["C", 0.5, 1.0, 0.1865], ["C", 0.6667, 0.3333, 0.1865], ["C", 0.8333, 0.6667, 0.1865], ["C", 0.8333, 0.1667, 0.1865], ["Si", 1.0, 0.5, 0.2296], ["Si", 0.1667, 0.8333, 0.2296], ["Si", 0.0, 0.0, 0.2296], ["Si", 0.1667, 0.3333, 0.2296], ["Si", 0.3333, 0.6667, 0.2296], ["Si", 0.3333, 0.1667, 0.2296], ["Si", 0.5, 0.5, 0.2296], ["Si", 0.6667, 0.8333, 0.2296], ["Si", 0.5, 1.0, 0.2296], ["Si", 0.6667, 0.3333, 0.2296], ["Si", 0.8333, 0.6667, 0.2296], ["Si", 0.8333, 0.1667, 0.2296], ["C", 0.1667, 0.6667, 0.244], ["C", 0.3333, 0.0, 0.244], ["C", 0.1667, 0.1667, 0.244], ["C", 0.3333, 0.5, 0.244], ["C", 0.5, 0.8333, 0.244], ["C", 0.5, 0.3333, 0.244], ["C", 0.6667, 0.6667, 0.244], ["C", 0.8333, 0.0, 0.244], ["C", 0.6667, 0.1667, 0.244], ["C", 0.8333, 0.5, 0.244], ["C", 0.0, 0.8333, 0.244], ["C", 0.0, 0.3333, 0.244], ["H", 0.1667, 0.6667, 0.2684], ["H", 0.3333, 0.0, 0.2684], ["H", 0.1667, 0.1667, 0.2684], ["H", 0.3333, 0.5, 0.2684], ["H", 0.5, 0.8333, 0.2684], ["H", 0.5, 0.3333, 0.2684], ["H", 0.6667, 0.6667, 0.2684], ["H", 0.8333, 0.0, 0.2684], ["H", 0.6667, 0.1667, 0.2684], ["H", 0.8333, 0.5, 0.2684], ["H", 0.0, 0.8333, 0.2684], ["H", 0.0, 0.3333, 0.2684], ["Zr", 0.6877, 0.6927, 0.691], ["O", 0.0251, 0.0631, 0.731], ["Zr", 0.1573, 0.5805, 0.8046], ["O", 0.611, 0.067, 0.8147], ["O", 0.446, 0.0944, 0.8506], ["Hf", 0.2799, 0.0931, 0.8735], ["Hf", 0.1486, 0.2213, 0.8161], ["N", 0.3254, 0.6543, 0.9594], ["O", 0.4052, 0.5814, 0.7164], ["O", 0.8715, 0.7332, 0.7219], ["Zr", 0.2244, 0.5391, 0.6931], ["Zr", 0.7512, 0.0035, 0.8133], ["O", 0.1798, 0.6753, 0.7188], ["O", 0.8294, 0.1639, 0.9635], ["Hf", 0.4808, 0.817, 0.9331], ["Hf", 0.4927, 0.3317, 0.6856], ["O", 0.841, 0.6738, 0.6635], ["O", 0.3377, 0.4074, 0.9126], ["N", 0.6954, 0.8327, 0.7265], ["O", 0.0787, 0.3307, 0.7117], ["N", 0.8128, 0.7092, 0.8446], ["Zr", 0.6416, 0.5949, 0.8119], ["Hf", 0.8328, 0.0396, 0.9314], ["Hf", 0.7455, 0.5169, 0.7496], ["O", 0.4797, 0.882, 0.7306], ["O", 0.3141, 0.179, 0.6618], ["Hf", 0.5076, 0.7002, 0.752], ["O", 0.1557, 0.986, 0.911], ["O", 0.8556, 0.0663, 0.773], ["O", 0.0166, 0.4905, 0.9612], ["Zr", 0.2303, 0.1091, 0.7576], ["O", 0.3358, 0.6836, 0.7769], ["Zr", 0.4962, 0.938, 0.8648], ["Hf", 0.9713, 0.8116, 0.9316], ["O", 0.6433, 0.4152, 0.8306], ["O", 0.6141, 0.487, 0.7149], ["O", 0.6408, 0.3438, 0.9601], ["O", 0.2437, 0.2496, 0.8591], ["N", 0.6681, 0.8389, 0.665], ["O", 0.6584, 0.8548, 0.9609], ["O", 0.1631, 0.9126, 0.7347], ["O", 0.5599, 0.5495, 0.7689], ["O", 0.7842, 0.1674, 0.7208], ["Zr", 0.2938, 0.8439, 0.7518], ["O", 0.1861, 0.3492, 0.6615], ["O", 0.3867, 0.052, 0.7707], ["O", 0.1499, 0.8284, 0.6633], ["O", 0.815, 0.3383, 0.8709], ["O", 0.3189, 0.2278, 0.7186], ["Hf", 0.8644, 0.8808, 0.7546], ["O", 0.9439, 0.1533, 0.835], ["O", 0.1558, 0.2664, 0.772], ["N", 0.014, 0.5133, 0.6671], ["O", 0.6556, 0.3348, 0.7728], ["Zr", 0.0223, 0.6994, 0.696], ["O", 0.1489, 0.8967, 0.8528], ["Hf", 0.9731, 0.2542, 0.7512], ["O", 0.3449, 0.1821, 0.9633], ["Zr", 0.8388, 0.3342, 0.6885], ["O", 0.8274, 0.1628, 0.6627], ["O", 0.0522, 0.9876, 0.795], ["O", 0.5142, 0.5044, 0.6619], ["O", 0.9714, 0.2042, 0.9049], ["O", 0.8408, 0.6747, 0.9623], ["O", 0.0172, 0.603, 0.8394], ["Zr", 0.3323, 0.4922, 0.8739], ["O", 0.3328, 0.2151, 0.8027], ["O", 0.6609, 0.8903, 0.8526], ["O", 0.6805, 0.8092, 0.7906], ["O", 0.6524, 0.5277, 0.8969], ["O", 0.3274, 0.7566, 0.846], ["Hf", 0.1654, 0.7142, 0.8779], ["N", 0.6601, 0.3211, 0.6662], ["O", 0.155, 0.8513, 0.9618], ["O", 0.6488, 0.9869, 0.9071], ["O", 0.9715, 0.6708, 0.8986], ["O", 0.8446, 0.6873, 0.7816], ["O", 0.9702, 0.9833, 0.9606], ["O", 0.141, 0.7551, 0.7893], ["Hf", 0.6795, 0.738, 0.8774], ["O", 0.8782, 0.4866, 0.7221], ["O", 0.1733, 0.4217, 0.833], ["O", 0.0106, 0.0187, 0.6623], ["Hf", 0.3298, 0.0167, 0.9372], ["O", 0.8337, 0.8587, 0.9082], ["Zr", 0.5224, 0.2026, 0.8051], ["Zr", 0.9838, 0.3165, 0.8691], ["Hf", 0.641, 0.9723, 0.6969], ["O", 0.3366, 0.667, 0.66], ["O", 0.5013, 0.5066, 0.9639], ["Hf", 0.1689, 0.472, 0.9386], ["O", 0.4753, 0.9813, 0.9622], ["O", 0.0141, 0.4225, 0.7786], ["O", 0.5092, 0.588, 0.845], ["O", 0.1565, 0.3183, 0.9645], ["O", 0.4851, 0.6913, 0.8975], ["O", 0.5168, 0.9972, 0.6649], ["N", 0.349, 0.8759, 0.9028], ["Hf", 0.5137, 0.3868, 0.9318], ["Zr", 0.1323, 0.1737, 0.691], ["N", 0.154, 0.5152, 0.8906], ["Zr", 0.797, 0.5164, 0.8666], ["Zr", 0.0104, 0.7955, 0.8178], ["O", 0.4315, 0.1904, 0.9075]]}, "structure_after_r2scan": {"lattice_angstrom": [[9.228, 5.328, 0.0], [-9.228, 5.328, 0.0], [0.0, 0.0, 43.857]], "sites_fractional": [["Si", 0.0063, 0.5039, 0.627], ["Si", 0.167, 0.8335, 0.626], ["Si", 0.0011, 0.0018, 0.6246], ["Si", 0.1722, 0.3371, 0.6237], ["Si", 0.3373, 0.6697, 0.6233], ["Si", 0.3298, 0.166, 0.6239], ["Si", 0.5039, 0.5024, 0.6236], ["Si", 0.6678, 0.8347, 0.626], ["Si", 0.5048, 0.9992, 0.6276], ["Si", 0.6684, 0.3303, 0.6261], ["Si", 0.837, 0.6677, 0.6252], ["Si", 0.8345, 0.1647, 0.6248], ["C", 0.1688, 0.6688, 0.6107], ["C", 0.3361, 0.0005, 0.6127], ["C", 0.1666, 0.1678, 0.6097], ["C", 0.3377, 0.5023, 0.6098], ["C", 0.503, 0.8356, 0.6105], ["C", 0.5012, 0.3326, 0.6111], ["C", 0.6704, 0.6685, 0.6109], ["C", 0.8345, 0.9998, 0.6107], ["C", 0.668, 0.1656, 0.611], ["C", 0.8359, 0.4998, 0.6119], ["C", 0.0018, 0.8349, 0.611], ["C", 0.0026, 0.3349, 0.6116], ["Si", 0.1664, 0.6669, 0.5677], ["Si", 0.3341, 0.9996, 0.5683], ["Si", 0.1662, 0.1667, 0.567], ["Si", 0.3342, 0.5003, 0.567], ["Si", 0.5009, 0.8344, 0.5677], ["Si", 0.5004, 0.333, 0.5676], ["Si", 0.6674, 0.6673, 0.5676], ["Si", 0.8332, 0.9997, 0.5676], ["Si", 0.6665, 0.1661, 0.5679], ["Si", 0.8339, 0.4997, 0.5682], ["Si", 0.0001, 0.8335, 0.5677], ["Si", 0.0001, 0.3337, 0.5679], ["C", 0.1667, 0.5, 0.5532], ["C", 0.3333, 0.8333, 0.5532], ["C", 0.1667, 1.0, 0.5532], ["C", 0.3333, 0.3333, 0.5532], ["C", 0.5, 0.6667, 0.5532], ["C", 0.5, 0.1667, 0.5532], ["C", 0.6667, 0.5, 0.5532], ["C", 0.8333, 0.8333, 0.5532], ["C", 0.6667, 1.0, 0.5532], ["C", 0.8333, 0.3333, 0.5532], ["C", 0.0, 0.6667, 0.5532], ["C", 0.0, 0.1667, 0.5532], ["Si", 0.1667, 0.5, 0.51], ["Si", 0.3333, 0.8333, 0.51], ["Si", 0.1667, 1.0, 0.51], ["Si", 0.3333, 0.3333, 0.51], ["Si", 0.5, 0.6667, 0.51], ["Si", 0.5, 0.1667, 0.51], ["Si", 0.6667, 0.5, 0.51], ["Si", 0.8333, 0.8333, 0.51], ["Si", 0.6667, 1.0, 0.51], ["Si", 0.8333, 0.3333, 0.51], ["Si", 0.0, 0.6667, 0.51], ["Si", 0.0, 0.1667, 0.51], ["C", 0.1667, 0.6667, 0.4957], ["C", 0.3333, 0.0, 0.4957], ["C", 0.1667, 0.1667, 0.4957], ["C", 0.3333, 0.5, 0.4957], ["C", 0.5, 0.8333, 0.4957], ["C", 0.5, 0.3333, 0.4957], ["C", 0.6667, 0.6667, 0.4957], ["C", 0.8333, 0.0, 0.4957], ["C", 0.6667, 0.1667, 0.4957], ["C", 0.8333, 0.5, 0.4957], ["C", 0.0, 0.8333, 0.4957], ["C", 0.0, 0.3333, 0.4957], ["Si", 0.1667, 0.6667, 0.4526], ["Si", 0.3333, 0.0, 0.4526], ["Si", 0.1667, 0.1667, 0.4526], ["Si", 0.3333, 0.5, 0.4526], ["Si", 0.5, 0.8333, 0.4526], ["Si", 0.5, 0.3333, 0.4526], ["Si", 0.6667, 0.6667, 0.4526], ["Si", 0.8333, 0.0, 0.4526], ["Si", 0.6667, 0.1667, 0.4526], ["Si", 0.8333, 0.5, 0.4526], ["Si", 0.0, 0.8333, 0.4526], ["Si", 0.0, 0.3333, 0.4526], ["C", 1.0, 0.5, 0.4384], ["C", 0.1667, 0.8333, 0.4384], ["C", 0.0, 0.0, 0.4384], ["C", 0.1667, 0.3333, 0.4384], ["C", 0.3333, 0.6667, 0.4384], ["C", 0.3333, 0.1667, 0.4384], ["C", 0.5, 0.5, 0.4384], ["C", 0.6667, 0.8333, 0.4384], ["C", 0.5, 1.0, 0.4384], ["C", 0.6667, 0.3333, 0.4384], ["C", 0.8333, 0.6667, 0.4384], ["C", 0.8333, 0.1667, 0.4384], ["Si", 1.0, 0.5, 0.3952], ["Si", 0.1667, 0.8333, 0.3952], ["Si", 0.0, 0.0, 0.3952], ["Si", 0.1667, 0.3333, 0.3952], ["Si", 0.3333, 0.6667, 0.3952], ["Si", 0.3333, 0.1667, 0.3952], ["Si", 0.5, 0.5, 0.3952], ["Si", 0.6667, 0.8333, 0.3952], ["Si", 0.5, 1.0, 0.3952], ["Si", 0.6667, 0.3333, 0.3952], ["Si", 0.8333, 0.6667, 0.3952], ["Si", 0.8333, 0.1667, 0.3952], ["C", 0.1667, 0.6667, 0.3808], ["C", 0.3333, 0.0, 0.3808], ["C", 0.1667, 0.1667, 0.3808], ["C", 0.3333, 0.5, 0.3808], ["C", 0.5, 0.8333, 0.3808], ["C", 0.5, 0.3333, 0.3808], ["C", 0.6667, 0.6667, 0.3808], ["C", 0.8333, 0.0, 0.3808], ["C", 0.6667, 0.1667, 0.3808], ["C", 0.8333, 0.5, 0.3808], ["C", 0.0, 0.8333, 0.3808], ["C", 0.0, 0.3333, 0.3808], ["H", 0.1667, 0.6667, 0.3564], ["H", 0.3333, 0.0, 0.3564], ["H", 0.1667, 0.1667, 0.3564], ["H", 0.3333, 0.5, 0.3564], ["H", 0.5, 0.8333, 0.3564], ["H", 0.5, 0.3333, 0.3564], ["H", 0.6667, 0.6667, 0.3564], ["H", 0.8333, 0.0, 0.3564], ["H", 0.6667, 0.1667, 0.3564], ["H", 0.8333, 0.5, 0.3564], ["H", 0.0, 0.8333, 0.3564], ["H", 0.0, 0.3333, 0.3564], ["Si", 0.9987, 0.4966, 0.9988], ["Si", 0.1618, 0.8331, 0.0003], ["Si", 0.9937, 0.9965, 0.9989], ["Si", 0.1633, 0.3282, 0.0013], ["Si", 0.3287, 0.6615, 0.9988], ["Si", 0.3341, 0.1708, 0.0009], ["Si", 0.4982, 0.5007, 0.0006], ["Si", 0.6646, 0.835, 0.9993], ["Si", 0.4963, 0.996, 0.0004], ["Si", 0.6615, 0.334, 0.9977], ["Si", 0.8315, 0.6647, 0.9994], ["Si", 0.8312, 0.1668, 0.0003], ["C", 0.164, 0.6665, 0.0132], ["C", 0.3311, 0.9998, 0.0139], ["C", 0.1627, 0.1615, 0.014], ["C", 0.3303, 0.4978, 0.0146], ["C", 0.4965, 0.83, 0.0138], ["C", 0.4992, 0.335, 0.015], ["C", 0.6664, 0.6687, 0.0135], ["C", 0.8307, 0.9994, 0.0142], ["C", 0.6626, 0.1663, 0.0128], ["C", 0.8314, 0.4974, 0.0127], ["C", 0.9966, 0.8325, 0.0141], ["C", 0.9976, 0.3319, 0.0148], ["Si", 0.1661, 0.6665, 0.0569], ["Si", 0.3329, 0.9999, 0.0573], ["Si", 0.1656, 0.1652, 0.0573], ["Si", 0.3329, 0.4998, 0.0574], ["Si", 0.4993, 0.8323, 0.0571], ["Si", 0.5002, 0.3337, 0.0575], ["Si", 0.6669, 0.6674, 0.057], ["Si", 0.833, 0.9996, 0.0572], ["Si", 0.6658, 0.1669, 0.0568], ["Si", 0.8329, 0.4991, 0.0566], ["Si", 0.9993, 0.8333, 0.0572], ["Si", 0.9994, 0.3332, 0.0574], ["C", 0.1667, 0.5, 0.0716], ["C", 0.3333, 0.8333, 0.0716], ["C", 0.1667, 1.0, 0.0716], ["C", 0.3333, 0.3333, 0.0716], ["C", 0.5, 0.6667, 0.0716], ["C", 0.5, 0.1667, 0.0716], ["C", 0.6667, 0.5, 0.0716], ["C", 0.8333, 0.8333, 0.0716], ["C", 0.6667, 1.0, 0.0716], ["C", 0.8333, 0.3333, 0.0716], ["C", 0.0, 0.6667, 0.0716], ["C", 0.0, 0.1667, 0.0716], ["Si", 0.1667, 0.5, 0.1148], ["Si", 0.3333, 0.8333, 0.1148], ["Si", 0.1667, 1.0, 0.1148], ["Si", 0.3333, 0.3333, 0.1148], ["Si", 0.5, 0.6667, 0.1148], ["Si", 0.5, 0.1667, 0.1148], ["Si", 0.6667, 0.5, 0.1148], ["Si", 0.8333, 0.8333, 0.1148], ["Si", 0.6667, 1.0, 0.1148], ["Si", 0.8333, 0.3333, 0.1148], ["Si", 0.0, 0.6667, 0.1148], ["Si", 0.0, 0.1667, 0.1148], ["C", 0.1667, 0.6667, 0.1292], ["C", 0.3333, 0.0, 0.1292], ["C", 0.1667, 0.1667, 0.1292], ["C", 0.3333, 0.5, 0.1292], ["C", 0.5, 0.8333, 0.1292], ["C", 0.5, 0.3333, 0.1292], ["C", 0.6667, 0.6667, 0.1292], ["C", 0.8333, 0.0, 0.1292], ["C", 0.6667, 0.1667, 0.1292], ["C", 0.8333, 0.5, 0.1292], ["C", 0.0, 0.8333, 0.1292], ["C", 0.0, 0.3333, 0.1292], ["Si", 0.1667, 0.6667, 0.1722], ["Si", 0.3333, 0.0, 0.1722], ["Si", 0.1667, 0.1667, 0.1722], ["Si", 0.3333, 0.5, 0.1722], ["Si", 0.5, 0.8333, 0.1722], ["Si", 0.5, 0.3333, 0.1722], ["Si", 0.6667, 0.6667, 0.1722], ["Si", 0.8333, 0.0, 0.1722], ["Si", 0.6667, 0.1667, 0.1722], ["Si", 0.8333, 0.5, 0.1722], ["Si", 0.0, 0.8333, 0.1722], ["Si", 0.0, 0.3333, 0.1722], ["C", 1.0, 0.5, 0.1865], ["C", 0.1667, 0.8333, 0.1865], ["C", 0.0, 0.0, 0.1865], ["C", 0.1667, 0.3333, 0.1865], ["C", 0.3333, 0.6667, 0.1865], ["C", 0.3333, 0.1667, 0.1865], ["C", 0.5, 0.5, 0.1865], ["C", 0.6667, 0.8333, 0.1865], ["C", 0.5, 1.0, 0.1865], ["C", 0.6667, 0.3333, 0.1865], ["C", 0.8333, 0.6667, 0.1865], ["C", 0.8333, 0.1667, 0.1865], ["Si", 1.0, 0.5, 0.2296], ["Si", 0.1667, 0.8333, 0.2296], ["Si", 0.0, 0.0, 0.2296], ["Si", 0.1667, 0.3333, 0.2296], ["Si", 0.3333, 0.6667, 0.2296], ["Si", 0.3333, 0.1667, 0.2296], ["Si", 0.5, 0.5, 0.2296], ["Si", 0.6667, 0.8333, 0.2296], ["Si", 0.5, 1.0, 0.2296], ["Si", 0.6667, 0.3333, 0.2296], ["Si", 0.8333, 0.6667, 0.2296], ["Si", 0.8333, 0.1667, 0.2296], ["C", 0.1667, 0.6667, 0.244], ["C", 0.3333, 0.0, 0.244], ["C", 0.1667, 0.1667, 0.244], ["C", 0.3333, 0.5, 0.244], ["C", 0.5, 0.8333, 0.244], ["C", 0.5, 0.3333, 0.244], ["C", 0.6667, 0.6667, 0.244], ["C", 0.8333, 0.0, 0.244], ["C", 0.6667, 0.1667, 0.244], ["C", 0.8333, 0.5, 0.244], ["C", 0.0, 0.8333, 0.244], ["C", 0.0, 0.3333, 0.244], ["H", 0.1667, 0.6667, 0.2684], ["H", 0.3333, 0.0, 0.2684], ["H", 0.1667, 0.1667, 0.2684], ["H", 0.3333, 0.5, 0.2684], ["H", 0.5, 0.8333, 0.2684], ["H", 0.5, 0.3333, 0.2684], ["H", 0.6667, 0.6667, 0.2684], ["H", 0.8333, 0.0, 0.2684], ["H", 0.6667, 0.1667, 0.2684], ["H", 0.8333, 0.5, 0.2684], ["H", 0.0, 0.8333, 0.2684], ["H", 0.0, 0.3333, 0.2684], ["Zr", 0.6899, 0.6892, 0.6912], ["O", 0.0323, 0.0605, 0.7308], ["Zr", 0.1648, 0.5776, 0.805], ["O", 0.6224, 0.0663, 0.8153], ["O", 0.4517, 0.0895, 0.8507], ["Hf", 0.287, 0.0894, 0.8736], ["Hf", 0.156, 0.2176, 0.816], ["N", 0.3244, 0.6495, 0.9592], ["O", 0.4153, 0.5815, 0.7162], ["O", 0.8764, 0.729, 0.7219], ["Zr", 0.2311, 0.5367, 0.6934], ["Zr", 0.7597, 0.9982, 0.8134], ["O", 0.184, 0.6724, 0.7183], ["O", 0.8314, 0.1612, 0.9633], ["Hf", 0.4838, 0.8109, 0.9335], ["Hf", 0.4959, 0.3299, 0.6854], ["O", 0.8423, 0.6713, 0.6633], ["O", 0.3462, 0.3993, 0.9119], ["N", 0.7027, 0.8307, 0.7265], ["O", 0.0871, 0.3281, 0.7122], ["N", 0.8184, 0.7042, 0.8447], ["Zr", 0.6476, 0.5874, 0.8122], ["Hf", 0.8366, 0.0357, 0.9318], ["Hf", 0.7502, 0.5141, 0.7497], ["O", 0.4846, 0.8774, 0.7304], ["O", 0.3168, 0.1777, 0.6617], ["Hf", 0.5157, 0.6994, 0.7524], ["O", 0.1611, 0.9805, 0.9107], ["O", 0.8622, 0.0631, 0.7729], ["O", 0.0156, 0.49, 0.9615], ["Zr", 0.2392, 0.1069, 0.7577], ["O", 0.3422, 0.6806, 0.777], ["Zr", 0.5049, 0.9349, 0.8651], ["Hf", 0.9764, 0.8081, 0.9318], ["O", 0.6504, 0.4102, 0.8311], ["O", 0.6194, 0.4819, 0.7147], ["O", 0.6444, 0.3396, 0.9606], ["O", 0.2505, 0.244, 0.8588], ["N", 0.6707, 0.8353, 0.665], ["O", 0.6607, 0.8522, 0.9611], ["O", 0.1678, 0.9099, 0.7359], ["O", 0.5671, 0.548, 0.7689], ["O", 0.7898, 0.1656, 0.721], ["Zr", 0.2988, 0.8394, 0.752], ["O", 0.1889, 0.347, 0.6615], ["O", 0.3961, 0.0475, 0.7707], ["O", 0.1512, 0.8252, 0.6632], ["O", 0.8237, 0.3343, 0.8702], ["O", 0.3246, 0.2241, 0.7185], ["Hf", 0.8738, 0.878, 0.7544], ["O", 0.9519, 0.1471, 0.8353], ["O", 0.1621, 0.2616, 0.7719], ["N", 0.015, 0.5093, 0.6671], ["O", 0.661, 0.3337, 0.7732], ["Zr", 0.0245, 0.693, 0.6955], ["O", 0.1557, 0.8939, 0.8525], ["Hf", 0.9794, 0.251, 0.7514], ["O", 0.3486, 0.1798, 0.9633], ["Zr", 0.8399, 0.3302, 0.6885], ["O", 0.8292, 0.161, 0.6626], ["O", 0.0561, 0.982, 0.7947], ["O", 0.5158, 0.5017, 0.6619], ["O", 0.9758, 0.2022, 0.9055], ["O", 0.8436, 0.6722, 0.9622], ["O", 0.0246, 0.6009, 0.8393], ["Zr", 0.3387, 0.487, 0.8742], ["O", 0.3397, 0.2102, 0.8025], ["O", 0.6675, 0.8844, 0.8526], ["O", 0.6885, 0.8053, 0.7904], ["O", 0.6615, 0.5245, 0.8971], ["O", 0.335, 0.7536, 0.8462], ["Hf", 0.1729, 0.7123, 0.8778], ["N", 0.663, 0.3196, 0.666], ["O", 0.1574, 0.85, 0.962], ["O", 0.6529, 0.9802, 0.907], ["O", 0.9797, 0.6679, 0.899], ["O", 0.8515, 0.6823, 0.7817], ["O", 0.9728, 0.981, 0.9607], ["O", 0.1463, 0.7492, 0.7892], ["Hf", 0.6855, 0.7335, 0.8779], ["O", 0.8818, 0.4817, 0.7222], ["O", 0.1812, 0.4173, 0.8329], ["O", 0.0124, 0.0185, 0.6621], ["Hf", 0.3341, 0.015, 0.9376], ["O", 0.8396, 0.856, 0.9083], ["Zr", 0.5295, 0.1966, 0.8053], ["Zr", 0.9905, 0.3103, 0.8691], ["Hf", 0.6455, 0.9697, 0.6967], ["O", 0.3377, 0.6642, 0.6602], ["O", 0.5044, 0.503, 0.9636], ["Hf", 0.1637, 0.4691, 0.9388], ["O", 0.477, 0.9761, 0.9622], ["O", 0.0221, 0.418, 0.7791], ["O", 0.5153, 0.5816, 0.8451], ["O", 0.1592, 0.3189, 0.9643], ["O", 0.4914, 0.6859, 0.898], ["O", 0.5206, 0.9951, 0.6649], ["N", 0.3551, 0.8719, 0.9028], ["Hf", 0.5196, 0.3828, 0.9321], ["Zr", 0.1372, 0.1703, 0.6909], ["N", 0.1597, 0.5114, 0.8904], ["Zr", 0.805, 0.5125, 0.867], ["Zr", 0.017, 0.7911, 0.8177], ["O", 0.4376, 0.1858, 0.9076]]}, "definitions": "The barrier for holes is the channel's valence edge less the insulator's, and that for electrons is the insulator's conduction edge less the channel's. By our own rule, the glass's valence edge passes over one filled level for every 20 anions, which in oxides usually puts it 0.2 to 0.7 eV under the highest, and with nitrogen can put it further. Its conduction edge passes over up to as many empty levels that are spread over fewer than ten atoms.", "run_times": ["r²SCAN and HSE06 on the channel's crystal (8 atoms): 8 s on 16 vCPUs (Intel Xeon).", "melt, quench and vibrations of the glass with PET-MAD, 6 runs (99 atoms): 913 to 2,389 s each on 4 vCPUs (AMD EPYC, Intel Xeon).", "r²SCAN relaxation of the glass in the DFT code, 6 runs (99 atoms): 178 to 610 s each on 16 vCPUs (Intel Xeon).", "levels of the glass in the DFT code, once with HSE06 and twice with dielectric-dependent PBE0, 6 runs (99 atoms): 324 to 1,142 s each on 16 vCPUs (AMD EPYC, Intel Xeon).", "melt and quench of the insulator on the channel with PET-MAD, 10 runs (272 atoms): 1,339 to 4,068 s each on 16 vCPUs (AMD EPYC).", "r²SCAN relaxation of the stack in the DFT code, 10 runs (368 atoms): 256 to 518 s each on 16 vCPUs (Intel Xeon)."]}